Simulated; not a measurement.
{"formula": "AuInSb", "space_group": "P3m1", "property": "orbital make-up of the electronic states", "method": {"name": "r²SCAN+rVV10, with Löwdin's projections of the states", "program": "our DFT code", "known_error": "In our tests on 61 crystals, our DFT code and VASP agreed within 0.05 eV on a centre and 1 point on a share nine times in ten, but another choice of orbitals often changes a share by 10 to 60% of itself, and typically moves a centre by 0.1 eV, or by 0.3 for an early metal's d and 0.7 for a metal's p."}, "notes": ["Our DFT code projects the states on free atoms' orbitals, made orthogonal by Löwdin's method, and our own script averages over energy, so counts and shares are approximate.", "A shell's centre is the mean energy of the middle 80% of its filled states, over all its element's atoms, and its marks are the means around their 10% and 90% points. Its count includes its share of the bonds, so a formally empty shell has one too.", "Energies are from the Fermi level, and states are counted down to −12 eV, or −17 for In 5s, In 5p, Sb 5s and Sb 5p. A shell may have gaps between its marks, so its centre is a mean and needn't be a level. Weight in a distant band can pull a mark far out, and the centre too.", "Densities of states are of both spins, and are converged to about 5%, except beside narrow peaks and in dips. Those at the Fermi level are averaged over about 0.1 eV, so beside a steep edge they take in its tail.", "The rest of the states lies in shells that aren't named, such as most elements' outer s, or in no orbital, as between the atoms. Most metals' empty p shells aren't projected on, so their neighbours' counts and shares take in part of that weight.", "These states are calculated without spin–orbit coupling, which would split Au 5d, In 5p and Sb 5p."], "caution": "The crystal's structure or ground state is in some doubt; see the notes after the results.", "structure": {"cell": {"a": 4.078, "c": 5.049}, "sites": [["Au", "1a", 0, 0, 0], ["In", "1b", "1/3", "2/3", 0.3013], ["Sb", "1c", "2/3", "1/3", 0.7083]], "relaxed_in": "r²SCAN+rVV10", "starting_structure": "a calculated one from the Alexandria database"}, "values": {"filled_shells": {"Au 5d": {"electrons_per_atom": 9.6, "centre_eV": -4.94, "lower_mark_eV": -6.0, "upper_mark_eV": -3.7}, "In 5s": {"electrons_per_atom": 1.4, "centre_eV": -5.02, "lower_mark_eV": -8.1, "upper_mark_eV": -1.3}, "In 5p": {"electrons_per_atom": 1.9, "centre_eV": null, "lower_mark_eV": null, "upper_mark_eV": -0.5}, "Sb 5s": {"electrons_per_atom": 1.7, "centre_eV": -9.15, "lower_mark_eV": -11.0, "upper_mark_eV": -3.0}, "Sb 5p": {"electrons_per_atom": 3.3, "centre_eV": -3.1, "lower_mark_eV": -6.5, "upper_mark_eV": -0.4}}, "states_at_the_fermi_level_per_eV_per_atom": 0.5, "mean_states_per_eV_per_atom_in_ranges_from_the_fermi_level": {"−1.5 to 0 eV": 0.49, "−0.3 to 0 eV": 0.51, "0 to 0.3 eV": 0.5, "0 to 1.5 eV": 0.42}, "shares_at_the_fermi_level_percent": {"Sb 5p": 52, "In 5p": 23, "Au 5d": 7, "In 5s": 7, "Sb 5s": 2, "the rest": 9}, "states_at_the_fermi_level_per_eV_per_atom_of_its_element": {"Au 5d": 0.11, "In 5s": 0.11, "In 5p": 0.34, "Sb 5s": 0.037, "Sb 5p": 0.78}}, "ground_state": {"method": "r²SCAN+rVV10", "program": "our DFT code", "energy_above_hull_meV_per_atom": 104, "magnetic_order": "none"}, "notes_on_the_results": {"notes": ["Part of In 5p lies far down, among the s bands, which pull its lower mark down to −9.7 eV, and can pull its centre too, which comes out at −3.70 eV, so neither is given as a value.", "Within 1.5 eV of the Fermi level the density of states, per eV and atom and averaged over about 0.1 eV, is highest (0.51) at −0.80 eV. Within 1.5 eV of the Fermi level it is lowest (0.38) at +0.90 eV.", "The remaining notes are on the crystal's structure and ground state.", "Another structure of this formula, one built by analogy with a form of AuTlSb, in space group Pna2_1, lies 65 meV per atom below the crystal."]}, "run_times": {"this_property": ["Our DFT code, r²SCAN+rVV10 single point with density of states (3 atoms, 700 k-points, 4,693-point k-mesh for the density of states): 69 s on 4 vCPUs (Intel Xeon)."]}}